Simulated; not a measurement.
{"formula": "KTaBr6", "space_group": "F-43m", "property": "refractive index and optical absorption", "method": {"name": "r²SCAN+rVV10 by independent particles, moved to HSE06's gap, without excitons, local fields, phonons or spin–orbit coupling", "program": "dft", "known_error": "In our tests on 54 crystals with direct gaps over 1.2 eV, it missed the refractive index measured below the gap by 3% on average, while Abbe numbers were about a quarter too high, and absorption near the edge was often only half the measured."}, "notes": ["The onsets share the error of HSE06's gap. We have no test on such crystals, and in our tests on other compounds of early transition metals HSE06 was usually wider than the measured gap, mostly an edge of absorption, by 0.4 to 1.0 eV.", "The remaining notes are on the crystal's structure and ground state.", "The gap of a halide in r²SCAN+rVV10 is typically 25 to 35% too narrow, by our tests.", "With spin–orbit coupling a gap in r²SCAN+rVV10 is usually too narrow, so it needn't be nearer the real one than the gap without."], "caution": "Some of these results are doubtful; see the notes after them.", "structure": {"cell": {"a": 10.346}, "sites": [["K", "4a", 0, 0, 0], ["Ta", "4c", 0.25, 0.25, 0.25], ["Br", "24g", 0.0068, 0.25, 0.25]], "relaxed_in": "r²SCAN+rVV10", "starting_structure": "a calculated one, made by putting other elements into a structure from the Materials Project or the Crystallography Open Database and relaxing it with the learned potential PET-OMat"}, "values": {"refractive_index_at_long_wavelengths": 2.05, "electronic_permittivity": 4.21, "refractive_index_at_589_nm": 2.23, "abbe_number": null, "onset_of_direct_absorption_at_1_per_μm_eV": 2.83, "onset_above_band_gap_eV": 0.12, "onset_of_direct_absorption_at_10_per_μm_eV": 3.22, "direct_absorption_at_589_nm_per_μm": 0, "efficiency_of_an_ideal_solar_cell_0.5_μm_thick_by_direct_absorption_percent": 6.5}, "ground_state": {"method": "r²SCAN+rVV10", "program": "dft", "energy_above_hull_meV_per_atom": 26, "magnetic_order": "none"}, "notes_on_the_results": {"notes": ["Every transition is moved up by 0.70 eV, which makes the least direct gap 2.73 eV, as in HSE06. That is also its band gap, to within 0.02 eV.", "The transition across r²SCAN+rVV10's least direct gap, at X, is forbidden or nearly so: its Kane energy 2|p|²/m is under 0.01 eV. The first transition at that point whose mean Kane energy is 1 eV or more lies 0.61 eV higher.", "Up to 10 eV, the mean ε₂, smoothed by 0.1 eV, has peaks of 9.1 at 3.5 eV, 3.1 at 6.7 eV and 3.8 at 9.2 eV.", "The index rises by 0.1984 from 656 to 486 nm, for an Abbe number of 6.2, which doesn't count, since the crystal absorbs at or near those wavelengths.", "Sunlight (AM1.5G) offers 3.8 mA/cm² above the band gap of 2.72 eV, of which a film 500 nm thick on a mirror, with no reflection at its front, absorbs 2.9. With only the radiative loss of a perfect absorber with that gap, a film's efficiency would be 6.5%.", "Spin–orbit coupling, which is left out, narrows the least direct gap by 0.19 eV, and may move the onsets by as much.", "The remaining notes are on the crystal's structure and ground state.", "The crystal's relaxation began in space group R3m with 8 atoms in the primitive cell, and ended within 0.03 Å of the higher symmetry of space group F-43m.", "The crystal lies 26 meV per atom above another structure of this formula, one built by analogy with a form of KTaCl₆, in space group C2/c."]}, "run_times": {"this_property": ["HSE06 single point with band energies (8 atoms, 50 k-points, bands at 2 k-points): 15 s on 16 vCPUs (AMD EPYC).", "r²SCAN+rVV10 single point with independent-particle optics, 2 runs (8 atoms, 4×4×4 k-mesh): 21 s (1 k-point for the optics, 22 empty bands) and 3.8 min (53 empty bands, k·p interpolation between the k-points) on 4 vCPUs (AMD EPYC).", "Together these used 21 vCPU-minutes."]}}